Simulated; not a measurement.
{"material": "amorphous SiO₂/largely crystalline HfO₂ with an oxide layer of Sm, at 10.9×10¹⁴ cations/cm²", "family": "thinner and thicker dipole layers between amorphous silica and largely crystalline hafnia", "design": {"dopant": "Sm", "codopant": null, "share": 50, "cations": 12}, "added_cations_1e14_per_cm2": {"Sm": 10.88}, "method": "Learned potentials made this structure. NEP89 quenched the two films, and PET-MAD relaxed them, and then, with every mass set to 25 u, melted the middle of the stack at 5000 K, held it at 3200 K for 4.5 ps, cooled it to 1400 K in 9 ps and then to 100 K, and relaxed it. r²SCAN in our DFT code at 500 eV (PAW, Γ point, dipole correction) then relaxed it for up to 12 steps, towards 0.12 eV/Å. Atoms tagged 0 stayed where the potentials put them, and those tagged 2 moved as one body. The undoped stacks' and crystalline oxides' values were calculated beforehand in our DFT code, with the same PAW files. A threshold shift is the vacuum step of a blank, which is the same stack with a layer of HfO₂, less this stack's. The learned potential is poor for open 4f shells, so it melted Y in place of Sm, and only the DFT relaxation tells the two apart. There Sm is trivalent, with its 4f electrons held in the core, so their levels are left out of the gap. The blank's layer has as many cations as this one. What HSE06 adds to the blank is taken from a blank with eight. No cell was tested for whether bonds still join the silica to the hafnia.", "check_against_measurements": "At this dose the method failed its check. With La, Al and Y, mean shifts from the blank were 0.37 V off, where predicting no shift gives 0.29, though the three came out in the measured order. From the stack with no layer, which wasn't the check's zero, they were 0.20 V off. The measured values were interpolated or scaled from other doses, and the other elements and quantities are unchecked at this one. No measured shift was compared for Sm.", "limits": "There is no silicon channel, gate metal or fixed charge, and the layer was put at the interface by hand. The potentials have no explicit long-range electrostatics. PET-MAD's energies favour large dipoles more than r²SCAN's do, so it probably exaggerates differences between layers. The slab's free faces can set its gap. The melt's height is fixed by an assumed volume for each oxide, which the added thickness mostly repeats.", "note": "This is one small glass. Its step scatters from glass to glass by 0.6 to 1.2 V, depending on the layer, so only the mean of many is a prediction. A state's shares are as our DFT code divides it among the atoms, and another division would give other shares.", "caution": "Some of these results are doubtful; see the notes after them.", "zero_of_the_shifts": "The blank only adds HfO₂ to HfO₂, which should shift nothing, yet its vacuum step lies 0.41 ± 0.05 V from that of the stack with no layer, for an unknown cause. So the zero of these shifts is unsure by about that much, and those from the blank were mostly more negative than the measured ones.", "threshold_shift_of_all_cells_V": {"mean": -0.687, "standard_error": 0.083, "cells": 125, "mean_from_the_stack_with_no_layer": -0.275}, "r2SCAN": {"vacuum_step_hafnia_less_silica_eV": -1.417, "slab_gap_eV": 4.073, "highest_filled_state_shares": {"Si": 0.0, "O": 0.93, "Hf": 0.02, "Sm": 0.05}, "lowest_empty_state_shares": {"Si": 0.0, "O": 0.4, "Hf": 0.56, "Sm": 0.04}, "threshold_shift_V": -0.086, "largest_force_left_eV_per_angstrom": 0.13, "dopants": {"Sm": {"effective_coordination_number": 5.58, "oxygen_bond_angstrom": 2.352, "share_of_its_oxygens_on_Si": 0.42, "share_of_its_oxygens_on_Hf": 0.57}}, "Si_O_Si_bridges": 40, "oxygens_on_one_Si": 16, "O_O_bonds": 0}, "structure_from_the_learned_potentials": {"cell_angstrom": [10.5, 10.5, 31.0], "elements": "Si O O Si O O Si O O O O O O O O O O O Si Si O Si O O O O Si Si O O Si O O Si Si O Si O Si Si O O O O Si Si O O O O O O O Si Si O O O Si Si Si O O Si O O O Si O O O Si O O O O Hf O O O O Hf O O O O Hf O O O O O O Hf O Hf O O Hf O O O O Hf Hf Hf Hf Hf O Hf Hf Hf Hf O Hf Hf Hf O Hf O O O O Hf O Hf O O O O O O O O O O Hf O O Hf O Hf O O Sm O O Sm O O Sm O O O O Sm Sm Sm O Sm O O Sm Sm O Sm O Sm Sm O O O O O", "tags": "001001101000110110010000100110111011001001111000011011011100100101110101111211211112112222121222212212221121211121221122111221112212122211222112111111111111111111111111111111", "positions_angstrom": [[9.808, 4.388, 6.218], [6.827, 3.411, 8.012], [7.158, 6.287, 14.328], [0.954, 9.727, 6.666], [6.502, 7.398, 5.67], [5.064, 6.76, 9.94], [2.939, 4.499, 9.441], [2.878, 5.903, 8.574], [8.6, 7.528, 10.018], [0.759, 0.532, 5.68], [5.803, 4.938, 6.222], [9.678, 7.114, 7.674], [2.232, 0.572, 13.972], [3.079, 2.263, 11.638], [9.866, 4.404, 7.833], [3.132, 8.347, 9.563], [7.937, 1.428, 12.105], [4.779, 7.23, 7.507], [6.358, 0.833, 6.654], [1.303, 9.016, 16.802], [8.28, 4.0, 5.824], [10.03, 7.358, 6.11], [0.396, 3.266, 5.726], [7.738, 0.859, 7.552], [5.966, 4.433, 10.627], [0.888, 8.255, 5.984], [6.811, 3.658, 6.416], [9.97, 7.026, 10.811], [4.488, 0.185, 11.75], [4.859, 0.7, 7.37], [10.3, 4.152, 9.391], [5.922, 4.757, 15.961], [0.446, 2.172, 14.847], [3.263, 0.778, 7.804], [5.862, 3.424, 9.321], [3.436, 4.979, 10.968], [3.914, 7.117, 8.85], [10.159, 9.804, 7.688], [0.808, 0.566, 14.767], [6.037, 6.415, 6.865], [4.265, 3.652, 8.831], [4.647, 7.445, 14.638], [6.583, 2.152, 10.132], [1.452, 3.806, 9.45], [4.959, 5.649, 11.08], [0.844, 1.93, 6.531], [7.196, 6.24, 8.024], [6.655, 10.052, 5.673], [10.175, 5.834, 5.544], [1.963, 10.236, 11.023], [10.208, 5.507, 10.262], [2.39, 1.992, 7.094], [0.695, 7.984, 10.315], [3.214, 0.792, 10.959], [7.415, 8.677, 6.067], [4.714, 2.222, 16.864], [9.272, 3.095, 10.179], [3.378, 1.018, 9.368], [9.21, 0.554, 8.199], [8.287, 7.394, 8.442], [8.213, 1.861, 10.574], [6.299, 2.237, 5.809], [8.869, 8.301, 5.423], [2.093, 8.619, 10.822], [10.222, 1.77, 7.73], [1.787, 8.172, 15.516], [10.111, 10.171, 14.186], [7.092, 4.7, 14.766], [7.6, 8.695, 7.709], [8.888, 0.591, 9.781], [2.43, 9.941, 7.334], [5.955, 7.181, 13.705], [6.258, 2.026, 20.74], [6.18, 0.365, 18.128], [6.049, 5.346, 21.947], [6.218, 8.879, 25.566], [5.649, 2.399, 18.83], [8.361, 7.569, 19.711], [2.72, 8.882, 25.568], [9.424, 2.294, 21.033], [6.132, 7.822, 17.931], [10.054, 7.15, 18.809], [7.905, 4.909, 19.913], [4.464, 6.476, 23.564], [7.716, 0.371, 15.846], [8.408, 4.389, 15.655], [4.463, 2.478, 25.14], [9.716, 6.44, 25.525], [0.966, 9.201, 23.755], [2.716, 3.627, 25.577], [0.869, 5.607, 19.617], [6.214, 1.186, 25.511], [2.256, 3.531, 17.225], [2.717, 10.316, 24.034], [0.959, 1.23, 23.555], [6.218, 10.317, 24.038], [4.462, 1.226, 23.554], [1.203, 0.116, 19.736], [9.718, 10.32, 24.041], [9.718, 8.884, 25.573], [8.093, 10.349, 19.69], [4.467, 9.199, 23.749], [7.967, 1.23, 23.559], [4.468, 7.732, 25.144], [0.774, 1.246, 21.346], [8.004, 0.927, 21.398], [0.964, 2.478, 25.145], [4.021, 4.029, 16.148], [6.211, 3.627, 25.568], [1.185, 6.482, 21.506], [7.765, 6.255, 21.306], [5.69, 0.63, 16.127], [7.969, 7.733, 25.145], [6.195, 7.683, 21.01], [6.215, 5.067, 24.044], [2.715, 5.068, 24.05], [4.454, 6.723, 21.49], [3.86, 1.763, 19.647], [0.967, 7.734, 25.15], [9.714, 1.188, 25.515], [10.265, 2.409, 17.842], [0.716, 8.022, 20.275], [3.836, 3.407, 14.281], [9.716, 5.07, 24.051], [7.97, 6.478, 23.563], [2.529, 9.051, 20.139], [9.767, 5.628, 21.839], [6.285, 10.338, 21.96], [7.967, 3.952, 23.758], [7.971, 9.201, 23.752], [5.094, 4.305, 18.598], [2.717, 6.439, 25.521], [2.67, 0.176, 21.824], [2.712, 1.185, 25.506], [0.966, 3.954, 23.763], [6.22, 6.437, 25.515], [6.507, 8.986, 19.445], [9.566, 5.467, 17.781], [4.462, 3.95, 23.753], [7.965, 2.481, 25.145], [9.714, 3.629, 25.577], [4.6, 0.814, 21.314], [2.821, 5.283, 21.77], [0.962, 6.481, 23.567], [1.149, 7.001, 13.737], [1.362, 2.797, 20.158], [9.749, 10.46, 21.968], [2.957, 4.94, 18.996], [2.544, 8.042, 12.295], [6.722, 3.684, 13.614], [1.904, 1.64, 18.261], [5.355, 6.254, 12.479], [6.478, 8.668, 13.326], [2.764, 7.924, 21.853], [1.139, 4.906, 14.345], [8.575, 0.946, 17.763], [7.267, 5.063, 17.784], [4.201, 7.753, 16.854], [3.608, 6.955, 19.642], [7.946, 10.348, 13.697], [5.73, 0.776, 14.079], [9.963, 7.079, 12.407], [4.04, 9.582, 13.672], [0.011, 3.986, 16.109], [3.377, 5.776, 16.955], [9.891, 3.856, 19.606], [2.452, 8.915, 17.978], [5.519, 2.288, 12.571], [1.983, 2.997, 13.392], [7.525, 2.843, 18.119], [4.542, 9.644, 20.092], [10.378, 8.51, 17.407], [1.104, 0.125, 16.405], [4.342, 9.783, 15.905]]}, "structure_after_r2SCAN": {"cell_angstrom": [10.5, 10.5, 31.0], "elements": "Si O O Si O O Si O O O O O O O O O O O Si Si O Si O O O O Si Si O O Si O O Si Si O Si O Si Si O O O O Si Si O O O O O O O Si Si O O O Si Si Si O O Si O O O Si O O O Si O O O O Hf O O O O Hf O O O O Hf O O O O O O Hf O Hf O O Hf O O O O Hf Hf Hf Hf Hf O Hf Hf Hf Hf O Hf Hf Hf O Hf O O O O Hf O Hf O O O O O O O O O O Hf O O Hf O Hf O O Sm O O Sm O O Sm O O O O Sm Sm Sm O Sm O O Sm Sm O Sm O Sm Sm O O O O O", "tags": "001001101000110110010000100110111011001001111000011011011100100101110101111211211112112222121222212212221121211121221122111221112212122211222112111111111111111111111111111111", "positions_angstrom": [[9.808, 4.388, 6.218], [6.827, 3.411, 8.012], [7.401, 6.196, 14.147], [0.954, 9.727, 6.666], [6.502, 7.398, 5.67], [5.03, 6.763, 9.976], [2.937, 4.491, 9.426], [2.878, 5.903, 8.574], [8.572, 7.542, 10.009], [0.759, 0.532, 5.68], [5.803, 4.938, 6.222], [9.678, 7.114, 7.674], [2.42, 0.453, 13.926], [3.244, 2.181, 11.569], [9.866, 4.404, 7.833], [3.113, 8.352, 9.514], [8.036, 1.385, 12.066], [4.779, 7.23, 7.507], [6.358, 0.833, 6.654], [1.532, 8.819, 16.713], [8.28, 4.0, 5.824], [10.03, 7.358, 6.11], [0.396, 3.266, 5.726], [7.738, 0.859, 7.552], [5.991, 4.427, 10.576], [0.888, 8.255, 5.984], [6.811, 3.658, 6.416], [9.934, 7.036, 10.786], [4.57, 0.028, 11.658], [4.859, 0.7, 7.37], [10.302, 4.161, 9.382], [6.126, 4.757, 15.838], [0.439, 1.871, 14.684], [3.263, 0.778, 7.804], [5.864, 3.4, 9.31], [3.431, 4.937, 10.956], [3.914, 7.117, 8.85], [10.159, 9.804, 7.688], [0.969, 0.319, 14.632], [6.037, 6.415, 6.865], [4.265, 3.652, 8.831], [4.923, 7.303, 14.656], [6.614, 2.134, 10.115], [1.448, 3.806, 9.443], [4.954, 5.595, 11.061], [0.844, 1.93, 6.531], [7.196, 6.24, 8.024], [6.655, 10.052, 5.673], [10.175, 5.834, 5.544], [1.992, 10.201, 11.027], [10.192, 5.512, 10.257], [2.39, 1.992, 7.094], [0.674, 7.978, 10.296], [3.3, 0.69, 10.934], [7.415, 8.677, 6.067], [5.218, 2.055, 16.734], [9.277, 3.092, 10.142], [3.39, 0.981, 9.355], [9.21, 0.554, 8.199], [8.287, 7.394, 8.442], [8.244, 1.851, 10.548], [6.299, 2.237, 5.809], [8.869, 8.301, 5.423], [2.091, 8.588, 10.787], [10.222, 1.77, 7.73], [2.119, 8.003, 15.468], [10.442, 9.742, 14.022], [7.309, 4.64, 14.672], [7.6, 8.695, 7.709], [8.911, 0.568, 9.775], [2.43, 9.941, 7.334], [6.12, 7.023, 13.608], [6.655, 1.727, 20.625], [6.55, 0.106, 18.05], [6.34, 5.057, 21.815], [6.533, 8.54, 25.422], [6.155, 2.202, 18.7], [8.672, 7.204, 19.56], [3.035, 8.543, 25.424], [9.746, 1.968, 20.985], [6.51, 7.491, 17.864], [10.402, 6.904, 18.721], [8.101, 4.608, 19.841], [4.78, 6.137, 23.419], [8.007, -0.009, 15.684], [8.603, 4.367, 15.589], [4.778, 2.14, 24.996], [10.031, 6.101, 25.381], [1.282, 8.862, 23.61], [3.032, 3.288, 25.433], [1.173, 5.35, 19.5], [6.529, 0.847, 25.366], [2.625, 3.169, 17.095], [3.032, 9.977, 23.89], [1.274, 0.892, 23.411], [6.534, 9.978, 23.894], [4.778, 0.887, 23.41], [1.445, -0.169, 19.678], [10.033, 9.981, 23.896], [10.033, 8.545, 25.428], [8.452, 9.964, 19.596], [4.783, 8.86, 23.605], [8.282, 0.891, 23.414], [4.783, 7.394, 25.0], [1.085, 0.988, 21.241], [8.34, 0.574, 21.28], [1.279, 2.139, 25.001], [4.33, 3.813, 16.075], [6.526, 3.288, 25.423], [1.493, 6.175, 21.376], [8.063, 5.964, 21.199], [6.012, 0.364, 16.046], [8.284, 7.394, 25.001], [6.503, 7.41, 20.891], [6.53, 4.728, 23.9], [3.03, 4.729, 23.906], [4.77, 6.437, 21.35], [4.267, 1.632, 19.537], [1.282, 7.396, 25.006], [10.03, 0.849, 25.371], [10.678, 2.098, 17.737], [1.017, 7.756, 20.218], [4.028, 3.229, 14.21], [10.032, 4.731, 23.907], [8.285, 6.14, 23.418], [2.81, 8.793, 20.101], [10.073, 5.306, 21.697], [6.589, 10.019, 21.796], [8.282, 3.614, 23.613], [8.286, 8.862, 23.608], [5.487, 4.078, 18.464], [3.032, 6.1, 25.377], [3.011, -0.125, 21.676], [3.028, 0.846, 25.361], [1.281, 3.615, 23.618], [6.535, 6.098, 25.371], [6.807, 8.741, 19.35], [9.869, 5.271, 17.693], [4.777, 3.611, 23.608], [8.28, 2.142, 25.0], [10.029, 3.29, 25.433], [4.94, 0.574, 21.145], [3.136, 4.967, 21.615], [1.278, 6.142, 23.423], [1.099, 6.978, 13.695], [1.727, 2.521, 20.077], [10.077, 10.122, 21.848], [3.253, 4.414, 19.053], [2.567, 7.939, 12.213], [6.951, 3.592, 13.556], [2.334, 1.223, 18.089], [5.364, 6.076, 12.498], [6.567, 8.478, 13.078], [3.089, 7.618, 21.762], [1.212, 4.8, 14.238], [9.037, 0.531, 17.606], [7.49, 5.177, 17.708], [4.407, 7.476, 16.89], [3.911, 6.698, 19.515], [8.177, 10.052, 13.475], [5.946, 0.541, 14.018], [9.834, 7.138, 12.368], [4.187, 9.38, 13.641], [0.209, 3.774, 16.044], [3.547, 5.467, 16.898], [10.102, 3.547, 19.474], [2.645, 8.804, 17.919], [5.627, 2.179, 12.561], [2.08, 2.88, 13.31], [8.024, 2.565, 18.054], [4.827, 9.405, 19.911], [10.612, 8.27, 17.286], [1.224, -0.107, 16.281], [4.545, 9.639, 15.948]]}, "notes_on_the_results": {"known_limit": "Where our DFT code holds a lanthanide's 4f shell in the core, it uses pslibrary's PAW files with an added f projector. That projector was set by agreement with VASP, so a repeat in VASP isn't wholly independent. "}, "run_times": ["melt and quench of 2 cells with the learned potential PET-MAD, 64 runs (174 atoms): 2,109 to 6,602 s each on 4 vCPUs (AMD EPYC, Intel Xeon).", "r²SCAN relaxation in our DFT code, 126 runs (174 atoms): 210 to 1,578 s each on 16 vCPUs (AMD EPYC, Intel Xeon).", "HSE06 single point in our DFT code, 4 runs (174 atoms): 785 to 1,140 s each on 16 vCPUs (AMD EPYC, Intel Xeon)."]}